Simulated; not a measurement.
{"formula": "Pb(VO)2(PO4)2", "space_group": "P2_1/c", "property": "altermagnetism and spin splitting", "method": {"name": "r²SCAN+U (U = 1 eV on V)", "program": "dft", "known_error": "Its classing of a given order agreed with a second analysis for all 137 antiferromagnets in our tests, so it is as sure as the calculated order and structure."}, "notes": ["In the calculated order, spins are opposed in all of the V1–V2 pairs at 3.59 Å and in none of the V1–V1 pairs at 3.95 Å. An element's sites are numbered as they come in the structure. The real crystal's pattern can be another.", "The values leave out spin–orbit coupling.", "The remaining notes are on the crystal's structure and ground state.", "r²SCAN+U can choose the wrong magnetic order, or give one to a crystal that really has none.", "A U can give moments to a compound with one d electron that really has none, as it does the metal SrVO₃, and VO₂, whose ions really pair."], "values": {"is_altermagnet": false, "largest_spin_moment_within_a_sphere_μB": 0.73, "best_other_order_less_best_altermagnet_meV_per_magnetic_atom": -1.3}, "structure": {"cell": {"a": 5.223, "b": 8.69, "c": 16.687, "beta": 90.9}, "sites": [["Pb", "4e", 0.0463, 0.1994, 0.1814], ["V", "4e", 0.1446, 0.6667, 0.5674], ["V", "4e", 0.4575, 0.0372, 0.3471], ["P", "4e", 0.3566, 0.2155, 0.5199], ["P", "4e", 0.3706, 0.0864, 0.8241], ["O", "4e", 0.1075, 0.1853, 0.0232], ["O", "4e", 0.1398, 0.0558, 0.8782], ["O", "4e", 0.1845, 0.6731, 0.1132], ["O", "4e", 0.2108, 0.5549, 0.8115], ["O", "4e", 0.322, 0.5128, 0.2493], ["O", "4e", 0.3372, 0.0998, 0.4521], ["O", "4e", 0.3569, 0.1379, 0.6039], ["O", "4e", 0.3741, 0.5385, 0.6358], ["O", "4e", 0.3742, 0.2433, 0.2989], ["O", "4e", 0.4048, 0.6839, 0.4865]], "relaxed_in": "r²SCAN+U (U = 1 eV on V)", "starting_structure": "a measured one from the Crystallography Open Database"}, "ground_state": {"method": "r²SCAN+U", "program": "dft", "energy_above_hull_meV_per_atom": 0, "magnetic_order": "antiferromagnetic"}, "notes_on_the_results": {"notes": ["It isn't an altermagnet, since a translation takes one spin's atoms to the other's, which makes the two spins' bands the same at every k-point. Of the orders that were searched, the best altermagnet lies 1.3 meV per V higher. That compares the best order of each sort on the structure and k-points of the search's rougher runs, and so leaves out what each gains by relaxing."]}}